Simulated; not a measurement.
{"formula": "Cu3GaAl2Se6", "space_group": "C2", "property": "point defect", "of": {"defect": "Mg on Al's site", "site": ["Al", "2b", 0, 0.7507, 0.5]}, "method": {"name": "r²SCAN supercell at one k-point, searched from several starting structures in PBEsol, corrected for its size, and set against HSE06's band edges", "program": "VASP 6.6.1, with our DFT code for the band edges and the permittivity, and pydefect 0.10.1 for the correction", "known_error": "Twenty-four acceptors' levels were 0.26 eV from measured ones on average, and mostly too deep; formation energies were 0.5 eV off for Schottky and Frenkel pairs, nearly all in halides, and a like calculation of neutral oxygen vacancies was 0.8 eV off."}, "notes": ["Only the nearest neighbours are listed, so longer bonds may be left out.", "The remaining notes are on the crystal's structure and ground state.", "r²SCAN puts Cu's and Ag's filled d levels too high, so such a compound's gap is typically 0.6 to 1.1 eV too narrow, and can close."], "structure": {"cell": {"a": 7.919, "b": 11.061, "c": 12.521, "beta": 108.43}, "sites": [["Cu", "2a", 0, 0, 0], ["Cu", "2b", 0, 0.2517, 0.5], ["Cu", "4c", 0.1665, 0.5008, 0.3336], ["Cu", "4c", 0.1666, 0.75, 0.8328], ["Ga", "4c", 0.1668, 0.2505, 0.8337], ["Al", "2a", 0, 0.5005, 0], ["Al", "2b", 0, 0.7507, 0.5], ["Al", "4c", 0.1669, 1.0006, 0.3334], ["Se", "4c", 0.0822, 0.6245, 0.1665], ["Se", "4c", 0.0814, 0.8758, 0.6656], ["Se", "4c", 0.0834, 0.3765, 0.6662], ["Se", "4c", 0.0845, 0.1244, 0.1669], ["Se", "4c", 0.25, 0.3762, 0.0013], ["Se", "4c", 0.2495, 0.626, 0.5011]], "relaxed_in": "r²SCAN", "starting_structure": "a guess, made by putting other elements into another crystal's structure, and relaxing or resizing it with learned potentials"}, "values": {"host_band_gap_eV": 1.91, "stable_charges": [0, -1], "transition_levels": [{"charges": "0/-1", "above_valence_band_eV": 0.08, "below_conduction_band_eV": 1.83, "kind": "shallow acceptor"}], "formation_energy_with_fermi_level_at_valence_band_top_eV": {"0": 0.9, "-1": 0.98}, "formation_energy_with_fermi_level_in_mid_gap_eV": 0.03, "growth_for_these_energies": {"favours_the_defect": "most", "chemical_potentials_from_elements_at_0_K_eV": {"Mg": -2.47, "Al": -2.06}, "in_equilibrium_with": ["solid CuAlSe₂ from the Materials Project", "solid MgSe from the Materials Project", "solid Cu₂GaSe₃ from OQMD"]}}, "ground_state": {"method": "r²SCAN", "program": "our DFT code", "energy_above_hull_meV_per_atom": 1, "magnetic_order": "none"}, "notes_on_the_results": {"notes": ["Charges from +1 to −1 were calculated, in a supercell of 72 atoms whose images lie 11.1 Å apart. There, at one mean-value k-point, away from Γ, VASP relaxed eight defect structures with PBEsol, and then, with r²SCAN, the best at each charge that the defect held. A relaxation stops, often at its first step in the second functional, once it is predicted to gain under 4 meV more in the first or 8 meV in the second, and that gain is counted. One that runs out of steps may have up to 50 meV left. The size correction (after Kumagai and Oba) uses a static permittivity of 9.6 to 10.1 by axis. Of three sites it is on the one that is lowest at a charge of −1, by 0.02 and 0.05 eV in PBEsol. Its other charges were started only there, and on another site its levels may differ.", "Aligned by the mean electrostatic potential, HSE06's valence-band top lies 0.66 eV below r²SCAN's, and its conduction-band bottom 0.14 eV above r²SCAN's, whose gap is 1.12 eV with the supercell's settings. Unless it is said below, a deep level stays put while those edges move, so its depth changes by that edge's shift.", "The level (0/−1) is shallow: no deeper state of its hole was found by a search that began in PBEsol, and a hydrogen-like model with a calculated band mass of 0.59 free-electron masses binds it by roughly 0.084 eV.", "At a charge of −1, it has 4 Se at 2.52 Å, where Al had 4 Se at 2.41 Å.", "With the Fermi level less than 0.93 eV below the conduction-band bottom its energy is below zero, so it would form until it had pushed the Fermi level back."]}, "run_times": {"this_property": ["Our DFT code, r²SCAN single point (24 atoms, 24 k-points): 23 s on 4 vCPUs (AMD EPYC).", "Our DFT code, HSE06 single point with band energies (24 atoms, 45 k-points, bands at 1 k-point): 8.0 min on 32 vCPUs (AMD EPYC).", "Our DFT code, r²SCAN single point with band energies (24 atoms, 45 k-points, bands at 4 k-points): 18 s on 16 vCPUs (AMD EPYC).", "Our DFT code, r²SCAN DFPT Γ-point phonons, permittivity and Born charges with their ground state (24 atoms, 45 k-points, 192-point k-mesh for the density and further k-points of its own for the field's response): 12 min on 16 vCPUs (AMD EPYC).", "pydefect, finite-size charge corrections, 7 runs: 2 to 4 s each on 4 vCPUs (AMD EPYC), summing to 25 s.", "Its runs, timed or not, include those on the perfect crystal, and any on an element, but not those behind its hull of competing phases."]}}